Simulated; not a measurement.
{"title": "First ligand exchange, on amorphous HfO₂ with 6.7 OH per nm²: ZrCp(NMe₂)₃ binds at O–H and loses NMe₂ as HNMe₂", "sort": "first ligand exchange", "process": "Steps of this sort occur in a precursor's half-cycle of atomic layer deposition. These molecules and this surface are one of many combinations that were calculated for comparison, and need not be a working process.", "equation": "O–H* + ZrCp(NMe₂)₃ → O–Zr(C₅H₅)(NMe₂)₂* + HNMe₂", "notation": "A star marks what is bound to the surface. Cp is cyclopentadienyl and NMe₂ is dimethylamido.", "surface": "amorphous HfO₂ with 6.7 OH per nm²", "molecules": ["ZrCp(NMe₂)₃, (cyclopentadienyl)tris(dimethylamido)zirconium", "HNMe₂, dimethylamine"], "series": [{"series": "on several surfaces: ZrCp(NMe₂)₃ binds at X–H and loses NMe₂ as HNMe₂", "what_changes": "the surface", "here": "amorphous HfO₂ with 6.7 OH per nm²"}, {"series": "on amorphous HfO₂ with 6.7 OH per nm²: M(C₅H₅)(NMe₂)₃ binds at O–H and loses NMe₂ as HNMe₂", "what_changes": "the central atom M", "here": "Zr"}, {"series": "on amorphous HfO₂ with 6.7 OH per nm²: a precursor of Zr binds at O–H and loses NMe₂ as HNMe₂", "what_changes": "the rest of the precursor", "here": "ZrCp(NMe₂)₃"}, {"series": "on amorphous HfO₂ with 6.7 OH per nm²: ZrCp(NMe₂)₃ loses one NMe₂ after another, the first as it arrives from the gas", "what_changes": "the number of ligands already lost", "here": 0}], "method": {"slab": "The slab was cut from a glass that the learned potential PET-MAD-S 1.6 quenched from the melt, and that r²SCAN+rVV10 relaxed to zero stress. Its lower part is held, and carries three split water molecules. That potential placed the water, and annealed the slab, and r²SCAN+rVV10 then chose among several forms. This is one patch of 1.2 nm² of one glass, whose sites differ from each other and from other patches'. For this record DFT relaxed all but the 49 held atoms of the slab's 105 (Hf₂₈H₁₄O₆₃), in a periodic cell of 11.05 by 10.82 Å at 92° (1.19 nm²) that is 32.5 Å high.", "dft": "Plane-wave PAW DFT in our DFT code, with a cutoff of 540 eV (around which the plane waves fade out), the Γ point alone, Gaussian smearing of 0.01 eV and a dipole correction. Each gas is one molecule in a box, at the same cutoff. Structures were converged on r²SCAN+rVV10's own forces, to 0.03 eV/Å unless a doubt says otherwise, by our optimiser, in which a learned potential only chooses the next point. Each energy is then a single point with a search for lower electronic states, magnetic ones included. The values in HSE06-D3(BJ), rev-vdW-DF2, RPBE and ωB97M-V are such single points on r²SCAN+rVV10's structures, and not those methods' own minima or saddles. RPBE has no dispersion term, so can put a state that dispersion binds, as it does a large adsorbed molecule, far too high.", "search": "Paths were searched with the potential PET-MAD (PET-MAD-S 1.6, learned from r²SCAN without spin), with D3(BJ) added. From 32 choices of reacting atoms it relaxed 288 poses with the bonds half made, tried to climb from 33 of them to saddles, and drove the bonds from 20 other starts, and found 29 paths, repeats included. The choices were of these sorts: at an OH bonded to one Hf, with that group's own hydrogen; at an OH bonded to two Hf, with that group's own hydrogen; at an OH bonded to one Hf, with the proton of a neighbour, an OH bonded to one Hf; at an OH bonded to one Hf, with the proton of a neighbour, an OH bonded to two Hf; at an OH bonded to two Hf, with the proton of a neighbour, an OH bonded to two Hf; at an OH bonded to two Hf, with that group's own hydrogen, from a start that also touches an OH bonded to one Hf; at an OH bonded to one Hf, with that group's own hydrogen, from a start that also touches an OH bonded to two Hf; at an OH bonded to two Hf, with that group's own hydrogen, from a start that also touches an O atom bonded to three Hf. A second learned potential made 189 further searches for saddles and relaxed 200 poses of the adsorbed gas. The path that is given began as the second potential's proposal. 5 of the lowest paths were then tried in DFT. The record gives one that runs downhill from the gas if there is one, and otherwise the lowest, preferring those without side reactions. Each saddle has a negative curvature in DFT, and was followed down on both sides. A lower path, or another reaction altogether, may exist. Any barrier between the gas and the path's start wasn't searched for in DFT.", "zero_point_terms": "They are harmonic, from the vibrations of 16 atoms at and around the reacting bonds, with all the others held. Each is for r²SCAN+rVV10's own states, and needn't suit a method whose value is between others. None is given for a value whose free molecule isn't wholly among those atoms.", "warnings": "The optimiser's points go through the program's interface for dynamics, which can warn of a trajectory's energy whenever the search jumps to an unrelated structure. A real change of electronic state at a given structure shows against its single point, and is then listed as a doubt."}, "known_errors": ["This sort of step missed our check against measurements. Against 4 measured apparent activation energies, of silanes with silica's OH and of water with Al–CH₃, with zero-point terms added, r²SCAN+rVV10 was off by 0.27 eV on average (31% of their mean size), and too low in 2. On the same structures the error was 0.26 eV (30%) in HSE06-D3(BJ), 0.28 eV (33%) in rev-vdW-DF2, 0.48 eV (56%) in RPBE. Of 5 differences over 0.3 eV between those cases, r²SCAN+rVV10 had the right sign in 3, and was off by 0.45 eV (55%) on average. One reference was measured in supercritical CO₂, and one is our slope through two measured rates. No barrier of a metal precursor, or on a nitride, was checked. As a rough test of energies, one molecule's ligand exchanges in r²SCAN+rVV10 released this share of a whole cycle's measured heat, which includes the film's condensation: 72% for Al₂O₃.", "In 97 random steps of this kind, searched with one potential, a second search with twice the tries found a path more than 0.1 eV lower, or one with no barrier, in 16, where barriers averaged 0.9 eV. Three slower ones hadn't ended, and neither search can find a mechanism that wasn't among its routes.", "On our structures, mostly of non-metals, VASP's single points repeated 133 of r²SCAN+rVV10's barriers to 0.008 eV on average (1% of their mean size), and 159 reaction energies to 0.012 eV (1%). A finer k-mesh moved such values by under 0.01 eV on average (under 1%), and by 0.17 eV at most.", "Energies are electronic ones, extrapolated to no smearing, with no zero-point, thermal or entropy terms and no spin–orbit coupling. They hold for this slab and coverage, and the slab's size wasn't varied for this case."], "doubts": ["Some of these results are doubtful; see the notes after them."], "reacting_bonds": {"site_and_mechanism": "at an OH bonded to one Hf, with the proton of a neighbour, an OH bonded to one Hf", "bonds_to_form": ["H101–N118", "Zr106–O103"], "bonds_to_break": ["O100–H101"], "bonds_free_to_break_or_stay": ["Zr106–N118"]}, "outcome": "One saddle was found on the path. The path's largest rise is from the path's end to the products apart.", "values": [{"quantity": "barrier", "definition": "The energy of the saddle less that of the path's start.", "eV": {"r²SCAN+rVV10": 0.1, "HSE06-D3(BJ)": 0.15, "rev-vdW-DF2": 0.09, "RPBE": 0.18, "ωB97M-V": 0.24}, "agreement": "The slab's 4 methods with dispersion span 0.15 eV.", "zero_point_term_to_add_eV": {"r²SCAN+rVV10": -0.1}}, {"quantity": "saddle's energy from the gas", "definition": "The energy of the saddle less that of the reactants apart. It's negative where the saddle lies below the gas's level.", "eV": {"r²SCAN+rVV10": -1.53, "HSE06-D3(BJ)": -1.5, "rev-vdW-DF2": -1.22, "RPBE": 0.93, "ωB97M-V": -1.41}, "agreement": "The slab's 4 methods with dispersion agree on the sign, and span 0.31 eV, or 20% of r²SCAN+rVV10's value. RPBE, without dispersion, has the opposite sign to r²SCAN+rVV10."}, {"quantity": "reverse barrier", "definition": "The energy of the saddle less that of the path's end.", "eV": {"r²SCAN+rVV10": 0.58, "HSE06-D3(BJ)": 0.61, "rev-vdW-DF2": 0.58, "RPBE": 0.78, "ωB97M-V": 0.77}, "agreement": "The slab's 4 methods with dispersion span 0.19 eV, or 33% of r²SCAN+rVV10's value.", "zero_point_term_to_add_eV": {"r²SCAN+rVV10": -0.2}}, {"quantity": "largest rise", "definition": "Each method's own largest rise from one state to a later one, between the reactants and the products, among the states that it calculated. In r²SCAN+rVV10 it's from the path's end to the products apart.", "eV": {"r²SCAN+rVV10": 0.63, "HSE06-D3(BJ)": 0.45, "rev-vdW-DF2": 0.48, "RPBE": 0.93, "ωB97M-V": 0.69}, "agreement": "The slab's 4 methods with dispersion span 0.24 eV, or 38% of r²SCAN+rVV10's value.", "zero_point_term_to_add_eV": {"r²SCAN+rVV10": -0.09}}, {"quantity": "adsorption energy", "definition": "The energy of the path's start less that of the reactants apart. It's negative where the gas binds. The value includes a change of the surface's own, in which O51–Hf55 parted. Only places near the reacting sites were searched.", "eV": {"r²SCAN+rVV10": -1.63, "HSE06-D3(BJ)": -1.65, "rev-vdW-DF2": -1.3, "RPBE": 0.75, "ωB97M-V": -1.65}, "agreement": "The slab's 4 methods with dispersion agree on the sign, and span 0.35 eV, or 21% of r²SCAN+rVV10's value. RPBE, without dispersion, has the opposite sign to r²SCAN+rVV10."}, {"quantity": "reaction energy", "definition": "The energy of the products apart less that of the reactants apart. It's negative where the step releases energy. The surface after was relaxed from this path's end, and may not be in its lowest form.", "eV": {"r²SCAN+rVV10": -1.48, "HSE06-D3(BJ)": -1.66, "rev-vdW-DF2": -1.32, "RPBE": -0.64, "ωB97M-V": -1.49}, "agreement": "The slab's 4 methods with dispersion agree on the sign, and span 0.34 eV, or 23% of r²SCAN+rVV10's value. RPBE, without dispersion, has the same sign as r²SCAN+rVV10."}, {"quantity": "reaction energy to the lowest product found", "definition": "The same equation's energy, to the lowest product of a separate search over sites and conformers, which a learned potential proposed and DFT relaxed. No path to that product was calculated. This case's series take this value. Its route or site, before it relaxed: at an OH bonded to one Hf, with the proton of a neighbour, an OH bonded to one Hf. In it O100 is bonded to H101, Hf71 and Zr106; H101 is bonded to O100; O103 is bonded to Zr106 and Hf55. It's the lower of the two in r²SCAN+rVV10, but in RPBE the product of the plain reaction energy lies lower.", "eV": {"r²SCAN+rVV10": -2.0, "HSE06-D3(BJ)": -2.11, "rev-vdW-DF2": -1.61, "RPBE": -0.06, "ωB97M-V": -2.15}, "agreement": "The slab's 4 methods with dispersion agree on the sign, and span 0.54 eV, or 27% of r²SCAN+rVV10's value. RPBE, without dispersion, has the same sign as r²SCAN+rVV10."}, {"quantity": "reaction energy before anything leaves", "definition": "The energy of the path's end less that of the reactants apart.", "eV": {"r²SCAN+rVV10": -2.11, "HSE06-D3(BJ)": -2.11, "rev-vdW-DF2": -1.79, "RPBE": 0.15, "ωB97M-V": -2.18}, "agreement": "The slab's 4 methods with dispersion agree on the sign, and span 0.39 eV, or 18% of r²SCAN+rVV10's value. RPBE, without dispersion, has the opposite sign to r²SCAN+rVV10."}, {"quantity": "desorption energy of what leaves", "definition": "The energy of the products apart less that of the path's end. It includes the surface's relaxation afterwards, and no barrier to it was searched for.", "eV": {"r²SCAN+rVV10": 0.63, "HSE06-D3(BJ)": 0.45, "rev-vdW-DF2": 0.48, "RPBE": -0.79, "ωB97M-V": 0.69}, "agreement": "The slab's 4 methods with dispersion agree on the sign, and span 0.24 eV, or 38% of r²SCAN+rVV10's value. RPBE, without dispersion, has the opposite sign to r²SCAN+rVV10.", "zero_point_term_to_add_eV": {"r²SCAN+rVV10": -0.09}}], "rate_constants": {"about": "log₁₀ of rates in s⁻¹ over one saddle at one site, by harmonic transition-state theory. Each takes its method's energies, and r²SCAN+rVV10's quantum vibrations of the atoms that the zero-point terms cover, with those under 50 cm⁻¹ raised to that. The spread is that of the methods with dispersion. It isn't the whole error, since tunnelling, other paths, anharmonic motion and the other atoms' entropy are left out. None is given where a barrier is too low for the theory, or from a molecule that the method binds by under 3kT. They haven't been checked against measurements, and aren't rates of growth or etching.", "tables": [{"of": "From the path's start over the saddle. The molecule can desorb instead, so this doesn't rank gases by how readily they react. Another stretch of the step rises by more than this barrier, so the whole step can be slower.", "rates": [{"celsius": 100, "log10_per_second": {"r²SCAN+rVV10": null, "HSE06-D3(BJ)": 11.9, "rev-vdW-DF2": null, "RPBE": null, "ωB97M-V": 10.8}}, {"celsius": 200, "log10_per_second": {"r²SCAN+rVV10": null, "HSE06-D3(BJ)": null, "rev-vdW-DF2": null, "RPBE": null, "ωB97M-V": 11.2}}, {"celsius": 300, "log10_per_second": {"r²SCAN+rVV10": null, "HSE06-D3(BJ)": null, "rev-vdW-DF2": null, "RPBE": null, "ωB97M-V": 11.4}}, {"celsius": 400, "log10_per_second": {"r²SCAN+rVV10": null, "HSE06-D3(BJ)": null, "rev-vdW-DF2": null, "RPBE": null, "ωB97M-V": 11.6}}]}, {"of": "Backwards from the path's end over the saddle. The molecule can desorb instead, so this doesn't rank gases by how readily they react.", "rates": [{"celsius": 100, "log10_per_second": {"r²SCAN+rVV10": 7.2, "HSE06-D3(BJ)": 6.8, "rev-vdW-DF2": 7.3, "RPBE": null, "ωB97M-V": 4.7}, "spread_in_decades": 2.6}, {"celsius": 200, "log10_per_second": {"r²SCAN+rVV10": 8.4, "HSE06-D3(BJ)": 8.0, "rev-vdW-DF2": 8.4, "RPBE": null, "ωB97M-V": 6.4}, "spread_in_decades": 2.0}, {"celsius": 300, "log10_per_second": {"r²SCAN+rVV10": 9.1, "HSE06-D3(BJ)": 8.8, "rev-vdW-DF2": 9.1, "RPBE": null, "ωB97M-V": 7.4}, "spread_in_decades": 1.7}, {"celsius": 400, "log10_per_second": {"r²SCAN+rVV10": 9.6, "HSE06-D3(BJ)": 9.4, "rev-vdW-DF2": 9.6, "RPBE": null, "ωB97M-V": 8.2}, "spread_in_decades": 1.4}]}]}, "notes": ["In the potential, 1 of the 29 paths that were found reached the product with no saddle."], "states": {"about": "All of these are r²SCAN+rVV10's, unless a key names another method. An atom's number is its place in the cell, and a bonded neighbour is any atom within about 1.3 times the sum of the covalent radii, which at a saddle can be a mere contact. Energies count from the surface before the step, with any arriving gas far away. An imaginary wavenumber is from DFT's curvature along a direction that the optimiser's model gave, so its size is a lower limit. Stiff vibrations are the harmonic ones above 1300 cm⁻¹, of the atoms around the reacting bonds alone. A slab's gap and edges are those of the whole thin slab at its k-points, surface states and underside included, so they aren't the material's own. Where a molecule has no bound empty level, its LUMO is a state of its box. The dipole is the whole cell's, and is positive where its positive end is on top.", "in_order": [{"state": "the surface before the step", "is": "a minimum", "lengths_Å": {"O100–H101": 0.97}, "stiff_vibrations_per_cm": [3672, 3869], "bonded_neighbours_Å": {"O100": "H101 0.97, Hf71 2.00", "H101": "O100 0.97", "O103": "H104 0.96, Hf55 2.03"}, "bader_charges_e": {"O100": -1.28, "H101": 0.59, "O103": -1.26}, "gap_eV": {"r²SCAN+rVV10": 4.29, "HSE06-D3(BJ)": 5.31}, "band_edges_from_the_vacuum_eV": {"r²SCAN+rVV10": {"highest_filled": -5.69, "lowest_empty": -1.4}, "HSE06-D3(BJ)": {"highest_filled": -6.39, "lowest_empty": -1.07}}, "dipole_e_Å": 0.45}, {"state": "the arriving gas", "is": "a molecule of ZrC₁₁H₂₃N₃", "lengths_Å": {"Zr106–N118": 2.06}, "bonded_neighbours_Å": {"Zr106": "N136 2.06, N118 2.06, N127 2.07, C110 2.54, C111 2.56, C109 2.57, C108 2.59, C107 2.59", "N118": "C119 1.44, C117 1.46, Zr106 2.06"}, "bader_charges_e": {"Zr106": 2.31, "N118": -1.24}, "homo_lumo_gap_eV": {"r²SCAN+rVV10": 3.54, "HSE06-D3(BJ)": 4.41}}, {"state": "the path's start", "is": "a minimum", "energy_eV": -1.63, "lengths_Å": {"H101–N118": 1.85, "Zr106–O103": 2.14, "O100–H101": 0.99, "Zr106–N118": 2.18}, "bonded_neighbours_Å": {"O100": "H101 0.99, Hf71 2.03", "H101": "O100 0.99", "O103": "H104 1.00, Hf55 2.09, Zr106 2.14", "Zr106": "N136 2.10, N118 2.18, N127 2.33, O103 2.14, C107 2.55, C108 2.57, C111 2.58, C109 2.60, C110 2.60", "N118": "C119 1.45, C117 1.45, Zr106 2.18"}, "bader_charges_e": {"O100": -1.3, "H101": 0.6, "O103": -1.31, "Zr106": 2.37, "N118": -1.22, "sum over the atoms from the gas": 0.06}, "gap_eV": {"r²SCAN+rVV10": 3.21, "HSE06-D3(BJ)": 4.14}, "dipole_e_Å": 0.72, "other_bonds_since_the_reactants": "Hf55–N127 formed, and O51–Hf55 parted"}, {"state": "the saddle", "is": "a saddle", "energy_eV": -1.53, "lengths_Å": {"H101–N118": 1.32, "Zr106–O103": 2.09, "O100–H101": 1.18, "Zr106–N118": 2.3}, "angles_deg": {"O100–H101–N118": 169, "Zr106–N118–H101": 104, "N118–Zr106–O103": 75}, "imaginary_wavenumber_per_cm": 774, "bonded_neighbours_Å": {"O100": "H101 1.18, Hf71 1.97", "H101": "O100 1.18, N118 1.32", "O103": "H104 1.05, Zr106 2.09, Hf55 2.10", "Zr106": "N136 2.08, N118 2.30, N127 2.30, O103 2.09, C107 2.53, C108 2.56, C111 2.57, C110 2.60, C109 2.60", "N118": "H101 1.32, C117 1.46, C119 1.46, Zr106 2.30"}, "bader_charges_e": {"O100": -1.3, "H101": 0.56, "O103": -1.31, "Zr106": 2.37, "N118": -1.2}, "gap_eV": {"r²SCAN+rVV10": 3.4, "HSE06-D3(BJ)": 4.36}, "dipole_e_Å": 0.93, "other_bonds_since_the_reactants": "Hf55–N127 formed, and O51–Hf55 parted"}, {"state": "the path's end", "is": "a minimum", "energy_eV": -2.11, "lengths_Å": {"H101–N118": 1.03, "Zr106–O103": 1.96, "O100–H101": 1.87, "Zr106–N118": 2.48}, "bonded_neighbours_Å": {"O100": "H104 0.98, Hf71 2.02", "H101": "N118 1.03", "O103": "Zr106 1.96, Hf55 2.06", "Zr106": "O103 1.96, N136 2.10, N127 2.26, N118 2.48, C107 2.55, C111 2.59, C108 2.60, C110 2.65, C109 2.66", "N118": "H101 1.03, C117 1.47, C119 1.47, Zr106 2.48"}, "bader_charges_e": {"O100": -1.31, "H101": 0.44, "O103": -1.27, "Zr106": 2.38, "N118": -1.12}, "gap_eV": {"r²SCAN+rVV10": 3.37, "HSE06-D3(BJ)": 4.36}, "dipole_e_Å": 0.97, "other_bonds_since_the_reactants": "Hf55–N127 and O100–H104 formed, and O51–Hf55 and O103–H104 parted"}, {"state": "the surface after the step", "is": "a minimum", "lengths_Å": {"Zr106–O103": 1.94}, "stiff_vibrations_per_cm": [3626], "bonded_neighbours_Å": {"O100": "H104 0.97, Hf71 2.00", "O103": "Zr106 1.94, Hf55 2.02", "Zr106": "O103 1.94, N127 2.06, N136 2.09, C111 2.56, C107 2.56, C110 2.57, C108 2.59, C109 2.59"}, "bader_charges_e": {"O100": -1.28, "O103": -1.28, "Zr106": 2.37}, "gap_eV": {"r²SCAN+rVV10": 3.45, "HSE06-D3(BJ)": 4.4}, "band_edges_from_the_vacuum_eV": {"r²SCAN+rVV10": {"highest_filled": -4.82, "lowest_empty": -1.37}, "HSE06-D3(BJ)": {"highest_filled": -5.39, "lowest_empty": -0.98}}, "dipole_e_Å": 0.6, "other_bonds_since_the_reactants": "O100–H104 formed, and O103–H104 parted"}, {"state": "the leaving gas", "is": "a molecule of C₂H₇N", "lengths_Å": {"H101–N118": 1.01}, "bonded_neighbours_Å": {"H101": "N118 1.01", "N118": "H101 1.01, C117 1.45, C119 1.45"}, "bader_charges_e": {"H101": 0.34, "N118": -1.03}, "homo_lumo_gap_eV": {"r²SCAN+rVV10": 5.15, "HSE06-D3(BJ)": 5.61}}]}, "structures": {"about": "Positions in Å of the reacting groups and the atoms that hold them, with the vacuum along +z. The slab is periodic in its plane, so two bonded atoms may be printed a cell apart. The minima and saddles are r²SCAN+rVV10's.", "the path's start": "Hf55 4.13 4.94 17.10; Hf71 7.46 6.68 15.37; O100 7.03 7.57 17.14; H101 7.42 7.35 18.02; O103 5.25 6.18 18.36; H104 5.84 6.81 17.85; Zr106 6.05 5.19 20.08; C107 5.60 5.90 22.48; C108 6.99 5.67 22.42; C109 7.21 4.30 22.22; C110 5.95 3.66 22.17; C111 4.96 4.64 22.35; H112 5.11 6.85 22.63; H113 7.75 6.43 22.51; H114 8.17 3.81 22.12; H115 5.76 2.60 22.05; H116 3.89 4.47 22.40; C117 8.79 6.79 20.11; N118 7.37 6.90 19.82; C119 6.89 8.23 20.13; H120 9.06 7.17 21.11; H121 9.12 5.75 20.06; H122 9.39 7.36 19.38; H123 5.83 8.33 19.87; H124 7.43 9.01 19.58; H125 7.00 8.47 21.21; C126 3.58 3.12 19.91; N127 3.90 4.50 19.53; C128 2.82 5.37 20.01; H129 3.35 3.03 20.98; H130 2.71 2.75 19.35; H131 4.41 2.45 19.68; H132 3.11 6.42 19.92; H133 1.89 5.23 19.45; H134 2.58 5.18 21.07; C135 8.02 4.10 18.06; N136 7.13 3.65 19.14; C137 7.53 2.32 19.56; H138 7.82 5.14 17.81; H139 7.87 3.51 17.14; H140 9.07 4.02 18.35; H141 7.52 1.62 18.71; H142 8.55 2.31 19.97; H143 6.85 1.92 20.31", "the saddle": "Hf55 4.14 4.95 17.07; Hf71 7.46 6.69 15.40; O100 7.02 7.48 17.15; H101 7.35 7.26 18.27; O103 5.27 6.22 18.30; H104 5.90 6.83 17.73; Zr106 6.07 5.29 19.99; C107 5.70 6.16 22.34; C108 7.10 5.92 22.26; C109 7.29 4.53 22.16; C110 6.02 3.91 22.19; C111 5.04 4.92 22.32; H112 5.23 7.13 22.44; H113 7.87 6.66 22.28; H114 8.24 4.02 22.06; H115 5.82 2.85 22.14; H116 3.98 4.76 22.39; C117 8.91 6.93 19.78; N118 7.47 7.06 19.56; C119 7.01 8.37 20.02; H120 9.21 7.20 20.81; H121 9.24 5.91 19.59; H122 9.47 7.59 19.10; H123 5.94 8.48 19.81; H124 7.53 9.18 19.50; H125 7.17 8.51 21.10; C126 3.64 3.17 19.96; N127 3.94 4.54 19.54; C128 2.86 5.41 20.00; H129 3.42 3.12 21.03; H130 2.77 2.78 19.42; H131 4.47 2.51 19.74; H132 3.13 6.46 19.89; H133 1.93 5.25 19.44; H134 2.61 5.23 21.06; C135 7.96 4.10 17.99; N136 7.16 3.72 19.16; C137 7.58 2.41 19.63; H138 7.74 5.13 17.69; H139 7.76 3.46 17.13; H140 9.04 4.04 18.22; H141 7.49 1.66 18.84; H142 8.64 2.42 19.94; H143 6.98 2.09 20.48", "the path's end": "Hf55 4.14 4.95 17.13; Hf71 7.42 6.70 15.35; O100 6.80 7.69 17.00; H101 7.42 7.06 18.64; O103 5.23 6.13 18.43; H104 6.06 7.22 17.46; Zr106 5.84 5.21 20.04; C107 5.38 6.11 22.38; C108 6.78 5.91 22.35; C109 7.03 4.53 22.31; C110 5.79 3.86 22.32; C111 4.77 4.83 22.37; H112 4.87 7.06 22.44; H113 7.53 6.69 22.39; H114 8.01 4.06 22.27; H115 5.63 2.79 22.30; H116 3.71 4.64 22.41; C117 8.92 6.85 19.99; N118 7.49 7.02 19.67; C119 7.01 8.35 20.08; H120 9.09 6.97 21.06; H121 9.25 5.86 19.69; H122 9.53 7.59 19.45; H123 5.98 8.47 19.76; H124 7.61 9.14 19.62; H125 7.07 8.45 21.17; C126 3.55 2.95 19.92; N127 3.81 4.34 19.56; C128 2.67 5.15 19.97; H129 3.31 2.85 20.99; H130 2.71 2.54 19.35; H131 4.42 2.33 19.71; H132 2.90 6.22 19.92; H133 1.77 4.98 19.35; H134 2.36 4.93 21.01; C135 7.90 4.07 18.07; N136 7.09 3.73 19.24; C137 7.55 2.45 19.77; H138 7.63 5.05 17.68; H139 7.76 3.36 17.24; H140 8.97 4.08 18.32; H141 7.49 1.67 19.01; H142 8.60 2.51 20.10; H143 6.94 2.14 20.62"}, "notes_on_the_results": {"doubts": ["By the path's end, O103–H104 parted too. The equation doesn't show that, and the energies include it.", "One of the potential's lowest adsorbed complexes reacted as DFT relaxed it, by this step or another, so there may be a way with no barrier, or a deeper well before the saddle.", "This path's product lies 0.5 eV above the lowest that was found in r²SCAN+rVV10, so the rise to it is this path's alone, and the step's may be far lower."]}, "run_times": ["search for the step's paths with the learned potential PET-MAD and D3(BJ) (143 atoms): 11,558 s on 16 vCPUs (AMD EPYC).", "first guesses at the step's saddles with the learned potential PET-MAD and D3(BJ) (143 atoms): 725 s on 16 vCPUs (AMD EPYC).", "searches for saddles and their ends with a learned potential, and not DFT, 3 runs (143 atoms): 36 to 341 s each on one shared H100.", "turning groups about their bonds, with no energies: 4 s on 4 vCPUs (AMD EPYC).", "relaxations with a learned potential, and not DFT, 2 runs (133 to 143 atoms): 46 to 62 s each on one shared H100.", "checks of the proposed structures with the learned potential PET-MAD and D3(BJ), 2 runs (143 atoms): 122 to 664 s each on 8 vCPUs (AMD EPYC).", "r²SCAN+rVV10 relaxation in our DFT code, with the learned potential PET-MAD choosing the steps, 10 runs (105 to 143 atoms): 80 to 448 s each on 16 vCPUs (AMD EPYC, Intel Xeon).", "r²SCAN+rVV10 single point in our DFT code, with a search for lower electronic states, 13 runs (105 to 143 atoms): 110 to 344 s each on 16 vCPUs (AMD EPYC, Intel Xeon).", "r²SCAN+rVV10 relaxation of a molecule in our DFT code, with the learned potential PET-MAD choosing the steps (38 atoms): 38 s on 16 vCPUs (AMD EPYC).", "r²SCAN+rVV10 single point of a molecule in our DFT code, with a search for lower electronic states (38 atoms): 39 s on 16 vCPUs (AMD EPYC).", "r²SCAN+rVV10 search for saddles and their ends in our DFT code, with the learned potential PET-MAD choosing the steps (143 atoms): 9,602 s on 16 vCPUs (Intel Xeon).", "search for the lowest product with the learned potential PET-MAD and D3(BJ) (143 atoms): 842 s on 16 vCPUs (AMD EPYC).", "r²SCAN+rVV10 relaxation of a molecule in our DFT code, with the learned potential PET-MAD choosing the steps, 2 runs (10 atoms): 24 to 29 s each on 8 vCPUs (AMD EPYC, Intel Xeon).", "r²SCAN+rVV10 single point of a molecule in our DFT code, with a search for lower electronic states, 2 runs (10 atoms): 23 s each on 8 vCPUs (AMD EPYC, Intel Xeon).", "rev-vdW-DF2 single point in our DFT code, with a search for lower electronic states, 2 runs (105 to 133 atoms): 122 to 133 s each on 16 vCPUs (Intel Xeon).", "RPBE single point in our DFT code, with a search for lower electronic states, 2 runs (105 to 133 atoms): 63 to 73 s each on 16 vCPUs (AMD EPYC).", "HSE06-D3(BJ) single point in our DFT code, with a search for lower electronic states, 2 runs (105 to 133 atoms): 605 to 731 s each on 16 vCPUs (AMD EPYC).", "ωB97M-V single point in our DFT code, with a search for lower electronic states (133 atoms): 7,871 s on 16 vCPUs (Intel Xeon).", "rev-vdW-DF2 single point of a molecule in our DFT code, with a search for lower electronic states (38 atoms): 43 s on 16 vCPUs (Intel Xeon).", "RPBE single point of a molecule in our DFT code, with a search for lower electronic states (38 atoms): 23 s on 16 vCPUs (Intel Xeon).", "HSE06-D3(BJ) single point of a molecule in our DFT code, with a search for lower electronic states (38 atoms): 10 s on one H200.", "ωB97M-V single point of a molecule in our DFT code, with a search for lower electronic states (38 atoms): 20 s on one H200.", "rev-vdW-DF2 single point of a molecule in our DFT code, with a search for lower electronic states (10 atoms): 27 s on 8 vCPUs (AMD EPYC).", "RPBE single point of a molecule in our DFT code, with a search for lower electronic states (10 atoms): 12 s on 8 vCPUs (AMD EPYC).", "HSE06-D3(BJ) single point of a molecule in our DFT code, with a search for lower electronic states (10 atoms): 25 s on 8 vCPUs (AMD EPYC).", "ωB97M-V single point of a molecule in our DFT code, with a search for lower electronic states (10 atoms): 101 s on 8 vCPUs (Intel Xeon).", "ωB97M-V single point in our DFT code, with a search for lower electronic states (105 atoms): 46 s on one H100.", "rev-vdW-DF2 single points on 4 structures in our DFT code, with a search for lower electronic states (143 atoms): 424 s on 16 vCPUs (AMD EPYC).", "RPBE single points on 4 structures in our DFT code, with a search for lower electronic states (143 atoms): 228 s on 16 vCPUs (AMD EPYC).", "HSE06-D3(BJ) single points on 4 structures in our DFT code, with a search for lower electronic states (143 atoms): 102 s on one H100.", "ωB97M-V single points on 4 structures in our DFT code, with a search for lower electronic states (143 atoms): 248 s on one H100.", "r²SCAN+rVV10 force constants by finite differences in our DFT code, 6 runs (38 to 143 atoms): 550 to 3,871 s each on 16 vCPUs (AMD EPYC, Intel Xeon, Intel Xeon Platinum 8259CL).", "r²SCAN+rVV10 force constants by finite differences in our DFT code (10 atoms): 280 s on 8 vCPUs (Intel Xeon)."]}